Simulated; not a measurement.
{"formula": "MgNi", "space_group": "Pm-3m", "property": "optical response and colour of a metal", "method": {"name": "r²SCAN", "program": "dft", "known_error": "In our tests on 21 metals, its reflectance near 633 nm missed the measured one by 4 percentage points in the median, but by 19 to 28 in copper, TiN and AuAl₂, and in an earlier test by 38 in VN."}, "notes": ["The spectrum is that of independent particles, without local fields or spin–orbit coupling. The free electrons' damping isn't calculated, but taken as 0.1 eV. The transitions between bands are smeared by 0.1 eV, and their lifetimes, which would smooth peaks and dips, are left out.", "A reflectance is a flat surface's at normal incidence, and the colour is that of its mirror reflection in daylight. They and ε are means over polarisations. The film is free-standing and has that mean ε, and the sunlight is AM1.5G. The sphere is far smaller than the wavelength, and a value for a range is a mean over photon energy. The dip is the lowest clear local minimum from 390 to 750 nm, and its place is only rough.", "These are the figures of the magnetic order that is given, and can change much with that order. The plasma energy and colour can be far off if the moments are false.", "The lowest plasmon is taken as the first energy at which ε₁ rises through zero with an ε₂ under 2, or under 5 if that zero is sharp. The strongest peak of energy loss can lie far higher. Over 8 eV ε₁ often grazes zero, so the plasmon can be many eV wide, and another zero could have counted. Its energy hasn't been tested against measurement."], "caution": "The crystal's structure or ground state is in some doubt; see the notes after the results.", "structure": {"cell": {"a": 3.016}, "sites": [["Mg", "1a", 0, 0, 0], ["Ni", "1b", 0.5, 0.5, 0.5]], "relaxed_in": "r²SCAN", "starting_structure": "a calculated one from the Open Quantum Materials Database"}, "values": {"unscreened_plasma_energy_of_free_electrons_eV": 6.12, "lowest_plasmon_eV": 14.39, "interband_onset_eV": null, "reflectance_percent": {"450 nm": 41, "550 nm": 52, "633 nm": 63, "650 nm": 65}, "permittivity_at_633_nm": {"ε1": -8.2, "ε2": 11}, "dip_in_reflectance": {"wavelength_nm": 420, "reflectance_percent": 35}, "interband_ε2": {"0.5 eV": 41, "0.75 eV": 30, "1 eV": 24, "1.25 eV": 21, "1.5 eV": 18, "2 eV": 10, "3 eV": 10, "5 eV": 3.1}, "plasmonic_quality_−ε1/ε2_at_633_nm": 0.73, "colour_CIELAB": {"L*": 79, "a*": 1, "b*": 13, "C*": 13}, "sunlight_absorbed_by_an_opaque_piece_percent": 34, "daylight_through_a_10_nm_film_percent": 38, "absorption_of_a_small_sphere_in_water_um2_per_um3": {"400 to 700 nm": 24, "700 to 1350 nm": 5.1}, "mean_interband_ε2_from_800_to_2500_nm": 26}, "ground_state": {"method": "r²SCAN", "program": "dft", "energy_above_hull_meV_per_atom": 57, "magnetic_order": "ferromagnetic"}, "notes_on_the_results": {"notes": ["The mean ε₁ first rises through zero at 2.82 eV, but with an ε₂ of 8.0 that is too damped to count as a plasmon. The lowest zero that is sharp, or has little loss, is the plasmon at 14.39 eV.", "Up to 8 eV, the mean ε₂ of the transitions between bands has a local peak of 20 at 3.5 eV. It is already over 1 at 0.3 eV, the lowest energy that is looked at, so no onset is given. A clear window, in which it stays under 1 just above the plasmon, is looked for only where the plasmon lies under 5 eV.", "Between 0.5 and 5 eV, a small sphere of it in water absorbs with its most prominent peak at 4.92 eV, where its cross-section for each volume is 167 μm² per μm³ and ε is −3.1 + 3.1i. The sphere's plasmon needs ε₁ near −3.5 and a small ε₂.", "The remaining notes are on the crystal's structure and ground state.", "The crystal's relaxation began in space group Pmma with 4 atoms in the primitive cell, and ended within 0.03 Å of the higher symmetry of space group Pm-3m.", "Another structure of this formula, one built by analogy with a form of MgCo, in space group Fd-3m, lies 50 meV per atom below the crystal.", "DFT often gives a metal weak moments that the real one lacks, so this one's may not be real."]}, "run_times": {"this_property": ["r²SCAN single point with independent-particle optics (2 atoms, 7,260 k-points, 1,815-point k-mesh for the optics, 30 bands, k·p interpolation between the k-points, spin-polarised): 42 s on 4 vCPUs (AMD EPYC)."]}}